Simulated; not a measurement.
{"formula": "Ba4RhI2Cl", "space_group": "P2/m", "property": "orbital make-up of the electronic states", "method": {"name": "r²SCAN+rVV10, with Löwdin's projections of the states", "program": "our DFT code", "known_error": "In our tests on 61 crystals, our DFT code and VASP agreed within 0.05 eV on a centre and 1 point on a share nine times in ten, but another choice of orbitals often changes a share by 10 to 60% of itself, and typically moves a centre by 0.1 eV, or by 0.3 for an early metal's d and 0.7 for a metal's p."}, "notes": ["Our DFT code projects the states on free atoms' orbitals, made orthogonal by Löwdin's method, and our own script averages over energy, so counts and shares are approximate.", "A shell's centre is the mean energy of the middle 80% of its filled states, over all its element's atoms, and its marks are the means around their 10% and 90% points. Its count includes its share of the bonds, so a formally empty shell has one too.", "Energies are from the Fermi level, and states are counted down to −12 eV, or −17 for Ba 5p, I 5p and Cl 3p. A shell may have gaps between its marks, so its centre is a mean and needn't be a level. Weight in a distant band can pull a mark far out, and the centre too.", "Densities of states are of both spins, and are converged to about 5%, except beside narrow peaks and in dips. Those at the Fermi level are averaged over about 0.1 eV, so beside a steep edge they take in its tail.", "The rest of the states lies in shells that aren't named, such as most elements' outer s, or in no orbital, as between the atoms. Most metals' empty p shells aren't projected on, so their neighbours' counts and shares take in part of that weight.", "The empty d shell of Ba is projected on for the shares, and not for the counts.", "The d shell of Ba is wide enough to take in part of the neighbours' states, so its weight at the Fermi level can be too high.", "These states are calculated without spin–orbit coupling, which would split Ba 5p and I 5p."], "values": {"filled_shells": {"Ba 5p": {"electrons_per_atom": 6.0, "centre_eV": -14.71, "lower_mark_eV": -15.2, "upper_mark_eV": -14.3}, "Rh 4d": {"electrons_per_atom": 9.0, "centre_eV": -2.14, "lower_mark_eV": -2.5, "upper_mark_eV": -1.8}, "I 5p": {"electrons_per_atom": 5.7, "centre_eV": -5.23, "lower_mark_eV": -5.8, "upper_mark_eV": -4.6}, "Cl 3p": {"electrons_per_atom": 5.8, "centre_eV": -6.77, "lower_mark_eV": -6.9, "upper_mark_eV": -6.6}}, "states_at_the_fermi_level_per_eV_per_atom": 0.62, "mean_states_per_eV_per_atom_in_ranges_from_the_fermi_level": {"−1.5 to 0 eV": 0.21, "−0.3 to 0 eV": 0.55, "0 to 0.3 eV": 0.77, "0 to 1.5 eV": 0.82}, "shares_at_the_fermi_level_percent": {"Ba 5d": 75, "Rh 4d": 3, "I 5p": 2, "Cl 3p": 1, "the rest": 18}, "states_at_the_fermi_level_per_eV_per_atom_of_its_element": {"Ba 5d": 0.94, "Rh 4d": 0.15, "I 5p": 0.055, "Cl 3p": 0.069}}, "structure": {"cell": {"a": 8.071, "b": 4.508, "c": 8.709, "beta": 105.06}, "sites": [["Ba", "2m", 0.2329, 0, 0.7937], ["Ba", "2n", 0.2224, 0.5, 0.2025], ["Rh", "1a", 0, 0, 0], ["I", "1f", 0, 0.5, 0.5], ["I", "1g", 0.5, 0, 0.5], ["Cl", "1e", 0.5, 0.5, 0]], "relaxed_in": "r²SCAN+rVV10", "starting_structure": "a calculated one from the Alexandria database"}, "ground_state": {"method": "r²SCAN+rVV10", "program": "our DFT code", "energy_above_hull_meV_per_atom": 32, "magnetic_order": "none"}, "notes_on_the_results": {"notes": ["Within 1.5 eV of the Fermi level the density of states, per eV and atom and averaged over about 0.1 eV, is highest (1.09) at the upper end of that range. Unaveraged, it is under 0.002, as in a gap or a very light band, from about −1.23 to −0.78 eV."]}, "run_times": {"this_property": ["Our DFT code, r²SCAN+rVV10 single point with density of states, 2 runs (8 atoms, 200 k-points, 1,080-point k-mesh for the density of states): 27 to 80 s each on 16 vCPUs.", "Of these, the runs added for the analysis of the shells (methods run: r²SCAN+rVV10) used 21 vCPU-minutes.", "Of these, the runs added for the analysis of the Fermi level (methods run: r²SCAN+rVV10) used 7.2 vCPU-minutes.", "A calculation may also rest on runs that weren't added for it."]}}